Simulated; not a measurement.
{"formula": "YNiO3", "space_group": "R-3c", "property": "Bader charges", "method": {"name": "r²SCAN+U (U = 2.4 eV on Ni), with Bader's analysis of the density", "program": "our DFT code", "known_error": "In our tests on over 100 crystals, our DFT code's and VASP's mean charges of an element differed by 0.01 e in the median, and by about 0.3 e at most, in perchlorates, where our DFT code's match a calculation with all the electrons."}, "notes": ["A Bader charge is not an oxidation state: in a salt it's usually smaller, and in an alloy it also counts how the atoms share the space.", "Our own script averages the atoms' charges, and gives any maximum of the density on a bond between two like atoms of a non-metal or metalloid to those atoms.", "Electrons between the atoms, as in an electride, count as an atom's unless the density has a maximum there.", "The remaining notes are on the crystal's structure and ground state.", "r²SCAN+U can choose the wrong magnetic order, or give one to a crystal that really has none."], "caution": "The crystal's structure or ground state is in some doubt; see the notes after the results.", "structure": {"cell": {"a": 5.395, "c": 12.486}, "sites": [["Y", "6a", 0, 0, 0.25], ["Ni", "6b", 0, 0, 0], ["O", "18e", 0.413, 0, 0.25]], "relaxed_in": "r²SCAN+U (U = 2.4 eV on Ni)", "starting_structure": "a calculated one from the Alexandria database"}, "values": {"mean_charges_e": {"Y": 2.25, "Ni": 1.44, "O": -1.23}, "mean_basin_volumes_Å3": {"Y": 12.2, "Ni": 7.1, "O": 11.1}}, "ground_state": {"method": "r²SCAN+U", "program": "our DFT code", "energy_above_hull_meV_per_atom": 47, "magnetic_order": "ferromagnetic"}, "notes_on_the_results": {"notes": ["The remaining notes are on the crystal's structure and ground state.", "The crystal lies 47 meV per atom above another structure of this formula, one from the Materials Project in space group Pnma.", "The Ni ions lie on a symmetry axis and, by a rough count from the net moment, may have their d level partly filled, and no run started from a Jahn–Teller distortion that alternates from ion to ion. So r²SCAN+U could have missed a gap that needs such a distortion, or an order of the orbitals or charges.", "The crystal comes out as a metal with its U, which suits insulators: a U favours moments, and an order of charges or orbitals that would open a gap can be missed."]}, "run_times": {"this_property": ["Our DFT code, r²SCAN+U single point with Bader charges (10 atoms, 1,024 k-points, spin-polarised): 25 s on 16 vCPUs (AMD EPYC)."]}}